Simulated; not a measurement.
{"formula": "YCuIn", "space_group": "P6_3/mmc", "property": "Bader charges", "method": {"name": "r²SCAN, with Bader's analysis of the density", "program": "our DFT code", "known_error": "In our tests on over 100 crystals, our DFT code's and VASP's mean charges of an element differed by 0.01 e in the median, and by about 0.3 e at most, in perchlorates, where our DFT code's match a calculation with all the electrons."}, "notes": ["A Bader charge is not an oxidation state: in a salt it's usually smaller, and in an alloy it also counts how the atoms share the space.", "Our own script averages the atoms' charges, and gives any maximum of the density on a bond between two like atoms of a non-metal or metalloid to those atoms.", "Electrons between the atoms, as in an electride, count as an atom's unless the density has a maximum there."], "structure": {"cell": {"a": 4.581, "c": 7.115}, "sites": [["Y", "2a", 0, 0, 0], ["Cu", "2c", "1/3", "2/3", 0.25], ["In", "2d", "1/3", "2/3", 0.75]], "relaxed_in": "r²SCAN", "starting_structure": "a calculated one from the Open Quantum Materials Database"}, "values": {"mean_charges_e": {"Y": 1.64, "Cu": -0.83, "In": -0.81}, "mean_basin_volumes_Å3": {"Y": 16.6, "Cu": 20.8, "In": 27.3}}, "ground_state": {"method": "r²SCAN", "program": "our DFT code", "energy_above_hull_meV_per_atom": 56, "magnetic_order": "none"}, "notes_on_the_results": {"notes": ["The remaining notes are on the crystal's structure and ground state.", "The crystal lies 56 meV per atom above another structure of this formula, one from the Materials Project in space group P-62m."]}, "run_times": {"this_property": ["Our DFT code, r²SCAN single point with Bader charges (6 atoms, 847 k-points): 9 s on 4 vCPUs (AMD EPYC)."]}}